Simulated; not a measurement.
{"formula": "Sc4C2As", "space_group": "Cmcm", "property": "orbital make-up of the electronic states", "method": {"name": "r²SCAN, with Löwdin's projections of the states", "program": "our DFT code", "known_error": "In our tests on 61 crystals, our DFT code and VASP agreed within 0.05 eV on a centre and 1 point on a share nine times in ten, but another choice of orbitals often changes a share by 10 to 60% of itself, and typically moves a centre by 0.1 eV, or by 0.3 for an early metal's d and 0.7 for a metal's p."}, "notes": ["Our DFT code projects the states on free atoms' orbitals, made orthogonal by Löwdin's method, and our own script averages over energy, so counts and shares are approximate.", "A shell's centre is the mean energy of the middle 80% of its filled states, over all its element's atoms, and its marks are the means around their 10% and 90% points. Its count includes its share of the bonds, so a formally empty shell has one too.", "Energies are from the Fermi level, and states are counted down to −17 eV. A shell may have gaps between its marks, so its centre is a mean and needn't be a level. Weight in a distant band can pull a mark far out, and the centre too.", "Densities of states are of both spins, and are converged to about 5%, except beside narrow peaks and in dips. Those at the Fermi level are averaged over about 0.1 eV, so beside a steep edge they take in its tail.", "The rest of the states lies in shells that aren't named, such as most elements' outer s, or in no orbital, as between the atoms. Most metals' empty p shells aren't projected on, so their neighbours' counts and shares take in part of that weight.", "The d shell of Sc is wide enough to take in part of the neighbours' states, so its weight in the filled states and at the Fermi level can be too high.", "The remaining notes are on the crystal's structure and ground state.", "r²SCAN can give a metal moments that are too large, or that the real one lacks, and can choose the wrong order."], "caution": "The crystal's structure or ground state is in some doubt; see the notes after the results.", "structure": {"cell": {"a": 3.494, "b": 11.178, "c": 11.552}, "sites": [["Sc", "4a", 0, 0, 0], ["Sc", "4c", 0, 0.4307, 0.25], ["Sc", "8f", 0, 0.2626, 0.606], ["C", "8f", 0, 0.3656, 0.0599], ["As", "4c", 0, 0.1117, 0.25]], "relaxed_in": "r²SCAN", "starting_structure": "a calculated one from the Open Quantum Materials Database"}, "values": {"filled_shells": {"Sc 3d": {"electrons_per_atom": 1.7, "centre_eV": null, "lower_mark_eV": null, "upper_mark_eV": -0.8}, "C 2p": {"electrons_per_atom": 3.5, "centre_eV": -2.04, "lower_mark_eV": -3.5, "upper_mark_eV": -1.2}, "As 4s": {"electrons_per_atom": 1.6, "centre_eV": -11.25, "lower_mark_eV": -11.8, "upper_mark_eV": -9.6}, "As 4p": {"electrons_per_atom": 4.1, "centre_eV": -3.2, "lower_mark_eV": -4.5, "upper_mark_eV": -1.5}}, "states_at_the_fermi_level_per_eV_per_atom": 0.17, "mean_states_per_eV_per_atom_in_ranges_from_the_fermi_level": {"−1.5 to 0 eV": 0.4, "−0.3 to 0 eV": 0.079, "0 to 0.3 eV": 0.32, "0 to 1.5 eV": 0.44}, "shares_at_the_fermi_level_percent": {"Sc 3d": 85, "C 2p": 5, "As 4p": 4, "the rest": 6}, "states_at_the_fermi_level_per_eV_per_atom_of_its_element": {"Sc 3d": 0.25, "C 2p": 0.03, "As 4s": 0.001, "As 4p": 0.044}}, "ground_state": {"method": "r²SCAN", "program": "our DFT code", "energy_above_hull_meV_per_atom": 0, "magnetic_order": "antiferromagnetic", "kind_of_order_is_decided_in_this_method": false}, "notes_on_the_results": {"notes": ["Part of Sc 3d lies far down, among the s bands, which pull its lower mark down to −7.5 eV, and can pull its centre too, which comes out at −2.40 eV, so neither is given as a value.", "Within 1.5 eV of the Fermi level the density of states, per eV and atom and averaged over about 0.1 eV, is highest (1.02) at −1.30 eV. It stays above half of that from −2.98 to −1.12 eV, which reaches beyond those 1.5 eV. Within 1.5 eV of the Fermi level it is lowest (0.068) at −0.20 eV.", "The remaining notes are on the crystal's structure and ground state.", "The magnetic order is undecided, since the lowest states are too close to rank with confidence."]}, "run_times": {"this_property": ["Our DFT code, r²SCAN single point with density of states (14 atoms, 363 k-points, 2,400-point k-mesh for the density of states, spin-polarised): 3.4 min on 16 vCPUs (AMD EPYC)."]}}